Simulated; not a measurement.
{"formula": "CaCl2·6H2O", "space_group": "P321", "property": "surface energy and band edges", "of": {"face": "(1 0 -1 1)", "terminations": ["H, with O (out of HO2) at 0.76 Å, H at 1.02 Å and Cl at 1.46 Å beneath it as cut", "H, with HO (out of HO2) at 0.55 Å, H at 0.95 Å, H at 1.11 Å, O at 1.25 Å and H at 1.53 Å beneath it as cut"]}, "method": {"name": "r²SCAN+rVV10 on a slab, with HSE06 for the band edges that are marked so", "program": "dft", "known_error": "In our tests on ten faces, ionisation energies were on average 0.4 eV off in HSE06 and 0.8 in r²SCAN, and up to 1.1 and 1.7 too low (MgO), and seven faces' affinities 0.3 and 0.4 eV off on average, and up to 0.9 and 1.2; the surface energy is untested."}, "notes": ["Layers, chains or molecules can stay where the learned potential left them, with forces under the limit, so the outer atoms' moves are unsure.", "The cut isn't flat, but goes round some atoms.", "The slab's two sides differ, so its energy and stress are their means, and any pair of numbers is in the order of the terminations.", "The slab is bare and stoichiometric. A learned potential (PET-OMat) chose its cut and starting positions, from which r²SCAN+rVV10 relaxed it, with its middle held. A reconstruction may have been missed.", "The remaining notes are on the crystal's structure and ground state.", "The gap in r²SCAN+rVV10 is typically 20 to 30% too narrow, by our tests."], "caution": "Some of these results are doubtful; see the notes after them.", "values": {"mean_surface_energy_J_per_m2": 0.3, "ionisation_energy_eV": [7.38, 6.87], "electron_affinity_eV": [1.91, 1.4], "ionisation_energy_hse06_eV": [7.97, 7.45], "electron_affinity_hse06_eV": [1.52, 1.0], "mean_tensile_surface_stress_averaged_over_directions_N_per_m": 0.4, "outer_atoms_move_out_from_slab_middle_A": [{"H": -0.56}, {"H": -0.47}]}, "structure": {"cell": {"a": 7.796, "c": 3.835}, "sites": [["Ca", "1a", 0, 0, 0], ["O", "3e", 0.3126, 0, 0], ["O", "3f", 0.7867, 0, 0.5], ["H", "6g", 0.0997, 0.4374, 0.8975], ["H", "6g", 0.1137, 0.7674, 0.4731], ["Cl", "2d", "1/3", "2/3", 0.5659]], "relaxed_in": "r²SCAN+rVV10", "starting_structure": "a measured one from the Crystallography Open Database", "slab": {"atoms": 126, "thickness_A": 20.0, "surface_cell": {"a": 7.8, "b": 8.69, "gamma": 116.7}}}, "ground_state": {"method": "r²SCAN+rVV10", "program": "dft", "energy_above_hull_meV_per_atom": 0, "magnetic_order": "none"}, "notes_on_the_results": {"notes": ["Relaxing moves H atoms by up to 1.9 Å, so the values are of a face that has rearranged, and may no longer end as it was cut.", "Hydrogen atoms well under the face turn as it relaxes, so a thicker slab may have a lower surface energy, and a thinner slab gives 0.31 J/m².", "The cut breaks 5.0 Ca–O (2.54 Å) bonds per nm², besides 8.3 H–Cl (2.21 to 2.24 Å) contacts, for the two new faces together.", "Another cut of this face gives 0.25 J/m², as the mean of its two sides."]}, "run_times": {"this_property": ["The learned potential PET-OMat, first guess at the structure, which DFT may not use (21 atoms): 9 s on 4 vCPUs (AMD EPYC).", "The learned potential PET-OMat, screening and relaxations of candidate slabs, 3 runs (at most 128 atoms): from 2.7 min (1 face) to 13 min (12 faces) on 16 vCPUs, summing to 23 min.", "r²SCAN+rVV10 single point, 14 runs (cell with vacuum): from 9 s (63 atoms, 4 k-points) to 36 s (84 atoms, 9 k-points) on 16 vCPUs, summing to 4.8 min.", "r²SCAN+rVV10 single point, 4 runs: from 8 s (21 atoms, 63 k-points) to 15 s (21 atoms, 72 k-points) on 4 vCPUs (AMD EPYC), summing to 47 s.", "r²SCAN+rVV10 relaxation in a fixed cell, 8 runs (cell with vacuum): from 19 s (63 atoms, 15 k-points, 3 steps) to 92 s (84 atoms, 6 k-points, 12 steps) on 16 vCPUs (AMD EPYC), summing to 5.2 min.", "r²SCAN+rVV10 single point with band energies, 4 runs (cell with vacuum): from 24 s (105 atoms, 9 k-points, bands at 8 k-points) to 69 s (126 atoms, 9 k-points, bands at 20 k-points) on 16 vCPUs (AMD EPYC), summing to 3.3 min.", "r²SCAN+rVV10 single point with band energies (21 atoms, 36 k-points, bands at 1 k-point): 7 s on 4 vCPUs (AMD EPYC).", "HSE06 single point with band energies (21 atoms, 36 k-points, bands at 2 k-points): 16 s on 16 vCPUs (AMD EPYC).", "HSE06 single point, 4 runs (cell with vacuum): from 22 s (42 atoms, 8 k-points) to 55 s (84 atoms, 4 k-points) on 16 vCPUs (AMD EPYC), summing to 2.5 min.", "Together these used 11 vCPU-hours.", "These runs were for 4 cuts of its faces together."]}}